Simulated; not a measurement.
{"formula": "Ba2Ca2Bi2O", "space_group": "I4/mmm", "property": "orbital make-up of the electronic states", "method": {"name": "r²SCAN+rVV10, with Löwdin's projections of the states", "program": "our DFT code", "known_error": "In our tests on 61 crystals, our DFT code and VASP agreed within 0.05 eV on a centre and 1 point on a share nine times in ten, but another choice of orbitals often changes a share by 10 to 60% of itself, and typically moves a centre by 0.1 eV, or by 0.3 for an early metal's d and 0.7 for a metal's p."}, "notes": ["Our DFT code projects the states on free atoms' orbitals, made orthogonal by Löwdin's method, and our own script averages over energy, so counts and shares are approximate.", "A shell's centre is the mean energy of the middle 80% of its filled states, over all its element's atoms, and its marks are the means around their 10% and 90% points. Its count includes its share of the bonds, so a formally empty shell has one too.", "What a shell has below the lowest energy that is counted, as in the 2s bands of N, O and F, is left out, so its count can be short.", "Energies are from the valence-band top, and states are counted down to −12 eV, or −17 for Ba 5p and Bi 6s. A shell may have gaps between its marks, so its centre is a mean and needn't be a level. Weight in a distant band can pull a mark far out, and the centre too.", "The shares of the highest filled and the lowest empty state are means over any states that are degenerate with them. Those within 0.3 eV can differ, since a flatter band nearby can outweigh that state.", "The rest of the states lies in shells that aren't named, such as most elements' outer s, or in no orbital, as between the atoms. Most metals' empty p shells aren't projected on, so their neighbours' counts and shares take in part of that weight.", "The empty d shells of Ba and Ca are projected on for the shares, and not for the counts.", "The d shells of Ba and Ca are wide enough to take in part of the neighbours' states, so their weight in the filled states can be too high.", "These states are calculated without spin–orbit coupling, which would split Ba 5p and Bi 6p, and could mix or swap the make-up of the band edges.", "The remaining notes are on the crystal's structure and ground state.", "The ground state's two gaps alone don't show whether spin–orbit coupling has inverted the bands.", "Without spin–orbit coupling, the gap in r²SCAN+rVV10 of a compound of Pb, Bi or Po can be far wider than the real one, as it is in PbTe and Bi₂Te₃.", "With spin–orbit coupling a gap in r²SCAN+rVV10 is usually too narrow, unless the bands are inverted, so it needn't be nearer the real one than the gap without."], "values": {"filled_shells": {"Ba 5p": {"electrons_per_atom": 6.0, "centre_eV": -13.49, "lower_mark_eV": -13.7, "upper_mark_eV": -13.2}, "Bi 6s": {"electrons_per_atom": 1.8, "centre_eV": -9.81, "lower_mark_eV": -10.3, "upper_mark_eV": -9.6}, "Bi 6p": {"electrons_per_atom": 4.9, "centre_eV": -1.28, "lower_mark_eV": -2.1, "upper_mark_eV": -0.7}, "O 2p": {"electrons_per_atom": 5.4, "centre_eV": -3.31, "lower_mark_eV": -3.8, "upper_mark_eV": -2.6}}, "shares_within_0.3_eV_of_the_valence_band_top_percent": {"Bi 6p": 81, "Ba 5d": 9, "O 2p": 4, "Ca 3d": 2, "the rest": 4}, "shares_within_0.3_eV_of_the_conduction_band_bottom_percent": {"Ba 5d": 77, "Ca 3d": 10, "Bi 6p": 7, "the rest": 5}, "shares_of_the_highest_filled_state_percent": {"Bi 6p": 92, "O 2p": 3, "the rest": 4}, "shares_of_the_lowest_empty_state_percent": {"Ba 5d": 82, "Ca 3d": 13, "the rest": 6}}, "structure": {"cell": {"a": 4.935, "c": 17.82}, "sites": [["Ba", "4e", 0, 0, 0.1639], ["Ca", "4c", 0, 0.5, 0], ["Bi", "4e", 0, 0, 0.372], ["O", "2a", 0, 0, 0]], "relaxed_in": "r²SCAN+rVV10", "starting_structure": "a calculated one, made by putting other elements into a structure from the Materials Project or the Crystallography Open Database and relaxing it with the learned potential PET-OMat"}, "ground_state": {"method": "r²SCAN+rVV10", "program": "our DFT code", "energy_above_hull_meV_per_atom": 0, "magnetic_order": "none"}, "notes_on_the_results": {"notes": ["The highest energy at which Ba 5p holds most of the states is −13.30 eV, and the next band begins 3.05 eV above that."]}, "run_times": {"this_property": ["Our DFT code, r²SCAN+rVV10 single point with density of states, 2 runs (7 atoms, 6×6×6 k-mesh, 12×12×12 k-mesh for the density of states): 15 to 16 s each on 16 vCPUs (AMD EPYC).", "Of these, the runs added for the analysis of the shells (methods run: r²SCAN+rVV10) used 4.0 vCPU-minutes.", "Of these, the runs added for the analysis of the band edges (methods run: r²SCAN+rVV10) used 4.3 vCPU-minutes.", "A calculation may also rest on runs that weren't added for it."]}}